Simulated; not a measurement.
{"formula": "Ca3CuAg3", "space_group": "C2/m", "property": "electric field gradients and quadrupole couplings", "method": {"name": "r²SCAN", "program": "dft", "known_error": "In our tests on 74 crystals, 83 quadrupole couplings of various elements lay typically 10% from the measured ones, and within 25% four times in five, though small ones can be far off."}, "notes": ["The gradients are for atoms at rest. Vzz is the tensor's principal value of largest size. A coupling is the size of eQVzz/h, for the isotope's tabulated quadrupole moment Q (Stone, IAEA, INDC(NDS)-0833, 2021). A site's number counts its element's sites in the structure's order."], "caution": "Some of these results are doubtful; see the notes after them.", "values": {"sites": {"Ca1": {"Vzz_1e21_V_per_m2": 0.99, "asymmetry": 0.55, "isotope": "43Ca", "quadrupole_coupling_size_MHz": 0.975, "highest_NQR_line_MHz": 0.202}, "Ca2": {"Vzz_1e21_V_per_m2": 0.36, "asymmetry": 0.54, "isotope": "43Ca", "quadrupole_coupling_size_MHz": 0.356, "highest_NQR_line_MHz": 0.074}, "Ca3": {"Vzz_1e21_V_per_m2": 0.56, "asymmetry": 0.65, "isotope": "43Ca", "quadrupole_coupling_size_MHz": 0.549, "highest_NQR_line_MHz": 0.112}, "Cu": {"Vzz_1e21_V_per_m2": 2.33, "asymmetry": 0.52, "Vzz_axis": "at 80° to its shortest bond (to Ag)", "isotope": "63Cu", "quadrupole_coupling_size_MHz": 12.4, "highest_NQR_line_MHz": 6.48}, "Ag1": {"Vzz_1e21_V_per_m2": -3.5, "asymmetry": 0.94}, "Ag2": {"Vzz_1e21_V_per_m2": -4.57, "asymmetry": 0.47}, "Ag3": {"Vzz_1e21_V_per_m2": -5.96, "asymmetry": 0.46}}}, "structure": {"cell": {"a": 10.875, "b": 4.287, "c": 15.385, "beta": 108.66}, "sites": [["Ca", "4i", 0.0343, 0, 0.3899], ["Ca", "4i", 0.1047, 0, 0.9203], ["Ca", "4i", 0.2484, 0, 0.2395], ["Cu", "4i", 0.2636, 0, 0.6102], ["Ag", "4i", 0.3591, 0, 0.4607], ["Ag", "4i", 0.3904, 0, 0.9211], ["Ag", "4i", 0.462, 0, 0.7618]], "relaxed_in": "r²SCAN", "starting_structure": "a calculated one from the Alexandria database"}, "ground_state": {"method": "r²SCAN", "program": "dft", "energy_above_hull_meV_per_atom": 32, "magnetic_order": "none"}, "notes_on_the_results": {"notes": ["By Löwdin's projections, Cu's d orbitals hold 9.82 electrons, and dxy + dx²−y² − (dxz + dyz)/2 − dz² is 0.00, with z along the axis of Vzz. These counts move charge from anions to cations, so they compare only between sites with like neighbours, and to about 0.03 electron. A positive imbalance makes Vzz more positive, but uneven p orbitals, which aren't counted, often outweigh it.", "At Ca1, Ca2, Ca3, Ag1, Ag2 and Ag3, a coarser mesh of k-points may change the gradient by up to a quarter, or by 0.04 × 10²¹ V/m² where it is small.", "Where the asymmetry is near 1, Vzz's sign and axis say little."]}, "run_times": {"this_property": ["r²SCAN single point with electric field gradients, 2 runs (14 atoms): 18 s (288 k-points) and 46 s (720 k-points) on 16 vCPUs.", "r²SCAN single point (14 atoms, 288 k-points): 25 s on 16 vCPUs (AMD EPYC).", "Together these used 24 vCPU-minutes."]}}